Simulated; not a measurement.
{"formula": "CaSb2O6", "space_group": "P-31m", "property": "point defect", "of": {"defect": "O vacancy"}, "method": {"name": "DD-RSH-CAM supercell at one k-point, with the atoms held where r²SCAN left them after a search in PBEsol, and corrected for its size", "program": "Our DFT code for the hybrid's energies, with VASP 6.6.1 for the search and the defect's orbitals, our DFT code for the band gap and the permittivities, and pydefect 0.10.1 for the correction", "known_error": "Seven anion vacancies' levels were 0.2 eV from measured ones on average. Those checks against measurement, and any on this hybrid's levels in the notes, took its energies from VASP, and weren't repeated with our DFT code's, which are used here."}, "notes": ["Charges from +2 to −2 were calculated, in a supercell of 72 atoms whose images lie 10.1 Å apart. There, at one mean-value k-point, away from Γ, VASP relaxed eleven defect structures with PBEsol, and then, with r²SCAN, the best at each charge that the defect held. A relaxation stops, often at its first step in the second functional, once it is predicted to gain under 4 meV more in the first or 8 meV in the second, and that gain is counted. One that runs out of steps may have up to 50 meV left. The size correction (after Kumagai and Oba) uses a static permittivity of 7.1 to 9.8 by axis.", "In our tests on nine oxides of Zn, Cd or main-group metals, DD-RSH-CAM's gap was always wider than the measured one, by 0.7 eV on average. So this gap may be too wide, and levels may lie nearer one edge or both than is given.", "The remaining notes are on the crystal's structure and ground state.", "The gap in r²SCAN is typically 20 to 30% too narrow, by our tests."], "caution": "Some of these results are doubtful; see the notes after them.", "values": {"host_band_gap_eV": 6.69, "stable_charges": [2, 0, -1, -2], "further_charges_may_be_stable": true, "transition_levels": [{"charges": "+2/0", "above_valence_band_eV": 4.02, "below_conduction_band_eV": 2.67}, {"charges": "0/-1", "above_valence_band_eV": 6.0, "below_conduction_band_eV": 0.7}, {"charges": "-1/-2", "above_valence_band_eV": 6.35, "below_conduction_band_eV": 0.35}]}, "structure": {"cell": {"a": 5.257, "c": 5.032}, "sites": [["Ca", "1a", 0, 0, 0], ["Sb", "2d", "1/3", "2/3", 0.5], ["O", "6k", 0.3682, 0, 0.2832]], "relaxed_in": "r²SCAN", "starting_structure": "a measured one from the Crystallography Open Database"}, "ground_state": {"method": "r²SCAN", "program": "our DFT code", "energy_above_hull_meV_per_atom": 0, "magnetic_order": "none"}, "notes_on_the_results": {"notes": ["VASP then ran DD-RSH-CAM on five of the defect's structures and on the perfect cell, with the atoms held. Those are the states that were stable in r²SCAN or might become so, and the hybrid hasn't tested any other charge. The valence-band top is the perfect cell's highest level, moved by r²SCAN's step from its k-point to the true top, and the gap of 6.7 eV is DD-RSH-CAM's by our DFT code. These values leave out spin–orbit coupling, which hardly changes the ground state's gap. DD-RSH-CAM's share of exact exchange falls from 100% at short range to 30% at long range, which is the inverse of the crystal's electronic permittivity, and is half way between at 0.3 Å. Our DFT code then ran each of VASP's DD-RSH-CAM supercells again, with its own PAW files, starting from VASP's spins, and sought no other spin. The hybrid's energies and forces, the potentials for its size corrections and the perfect cell's levels are all our DFT code's. VASP's runs give only the shapes and heights of the defect's orbitals, which decide whether a state counts, and the atoms' shares of the spin.", "As the Fermi level rises through the gap, the defect's charge goes from +2 to 0, then −1, then −2. (+2/0) lies 4.02 eV above the valence-band top and 2.67 eV below the conduction-band bottom. It takes more than one electron at once, but there the charge +1 lies 0.03 eV higher, so near that a negative U isn't shown. (0/−1) lies 6.00 eV above the valence-band top and 0.70 eV below the conduction-band bottom. (−1/−2) lies 6.35 eV above the valence-band top and 0.35 eV below the conduction-band bottom.", "Counting from the valence-band top, the study from r²SCAN's energies, in HSE06's gap of 4.8 eV, has (+2/+1) at 2.33 eV; (+1/0) at 2.51 eV; (0/−1) at 4.48 eV. That puts (+2/+1) 2.45 eV, (+1/0) 2.27 eV and (0/−1) 0.30 eV below HSE06's conduction-band bottom.", "At a charge of +2, its 2 nearest Sb (at first 1.99 Å away) move about 0.3 Å outwards, and its nearest Ca (at first 2.40 Å away) moves about 0.2 Å outwards. At a charge of 0, its 2 nearest Sb (at first 1.99 Å away) move about 0.05 Å inwards, and its nearest Ca (at first 2.40 Å away) moves about 0.2 Å outwards. At a charge of −1, with one unpaired electron and 71% of the atoms' spin on two Sb and three O, its 2 nearest Sb (at first 1.99 Å away) move about 0.1 Å inwards, and its nearest Ca (at first 2.40 Å away) moves about 0.15 Å outwards. At a charge of −2, its 2 nearest Sb (at first 1.99 Å away) move about 0.15 Å inwards, and its nearest Ca (at first 2.40 Å away) moves about 0.1 Å outwards.", "At a charge of −2, DD-RSH-CAM leaves a force of 1.0 eV/Å, net of any in the perfect cell, on an atom, so that state might gain up to some tenths of an eV by relaxing."]}, "run_times": {"this_property": ["Our DFT code, r²SCAN DFPT permittivity and Born charges with their ground state (9 atoms, 96 k-points, further k-points of its own for the field's response): 30 s on 4 vCPUs (AMD EPYC).", "Our DFT code, RPA@r²SCAN dielectric matrix at one q-point with its ground state (9 atoms, 2×2×2 k-mesh, 1,081 empty bands, 150 eV screening cutoff): 10 s on 16 vCPUs (AMD EPYC).", "Our DFT code, DD-RSH-CAM single point (9 atoms, 4×4×4 k-mesh): 14 s on 16 vCPUs (AMD EPYC).", "Our DFT code, DD-RSH-CAM's screened stand-in single point with band energies (9 atoms, 4×4×4 k-mesh, bands at 2 k-points): 27 s on 16 vCPUs (AMD EPYC).", "Our DFT code, r²SCAN single point (9 atoms, 96 k-points): 4 s on 4 vCPUs (AMD EPYC).", "Our DFT code, HSE06 single point with band energies (9 atoms, 4×4×4 k-mesh, bands at 2 k-points): 21 s on 16 vCPUs (AMD EPYC).", "Our DFT code, r²SCAN single point with band energies (9 atoms, 150 k-points, bands at 4 k-points): 7 s on 4 vCPUs (AMD EPYC).", "Our DFT code, r²SCAN DFPT Γ-point phonons, permittivity and Born charges with their ground state (9 atoms, 96 k-points, further k-points of its own for the field's response): 13 s on 16 vCPUs (AMD EPYC).", "pydefect, finite-size charge corrections, 21 runs: 2 to 3 s each on 4 vCPUs (AMD EPYC), summing to 58 s.", "Our DFT code, DD-RSH-CAM single point of a supercell, 6 runs (1 k-point): from 2.5 min (71 atoms) to 14 min (71 atoms, spin-polarised) on 4 vCPUs (Intel Xeon), summing to 40 min.", "Its runs, timed or not, include those on the perfect crystal, and the semilocal search for the defect's structures."]}}